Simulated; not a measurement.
{"material": "AgMg(110) on Mo-ended Mo₃Si(110) (A15 structure)", "family": "metal films on silicides and a germanide", "design": {"metal": "AgMg(110)", "substrate": "Mo3Si(110):Mo"}, "interface": "AgMg(110) on Mo-ended Mo₃Si(110) (A15 structure)", "metal_structure": "caesium chloride", "model": "A clean film on a clean face, at 0 K. It is strained to a common cell with at least six of its atoms to a layer, and never to a smaller one or a multiple of that, even where the two lattices match, so it usually meets the face at many different sites. The work of adhesion is the work to part them, or twice the metal's surface energy if that is less. The contact angle follows from it by the Young–Dupré equation.", "method": "r²SCAN+rVV10 with PAW at 450 eV, in the DFT code. The learned potential PET-MAD searched for the face's reconstruction and the film's placing, and DFT relaxed the lowest that it found, with the ceramic's lower half held and the film's outer layers rigid. There is no dipole correction. Each material's crystal and surface energy, and an insulator's band edges, were calculated once beforehand, and aren't among this design's timed runs.", "check_against_measurements": {"summary": "No measurement of wetting was found for these crystals, so the values are unchecked. On insulating oxides and halides, the same method's changes were 0.73 J/m² off, against 0.84 for predicting none.", "properties": {}}, "known_limit": "The work to part is the strained film's, while the metal's surface energy is the unstrained one. The contact angle, the cap on the work of adhesion and any interface energy therefore mix the two, and may be biased where the strain changes the film's area by over 5%, as it does in this cell. The size of that bias wasn't calculated.", "warnings": ["This face's ending names its highest atoms, or an ionic crystal's highest cation, which needn't make up its whole outer plane.", "The film is perfectly ordered, and none of its elements is let gather at a face. Its contact angle is only formal."], "work_of_adhesion_J_per_m2": 2.18, "work_to_part_J_per_m2": 2.93, "work_to_part_before_sides_relax_J_per_m2": 3.4, "work_to_part_by_PET_MAD_J_per_m2": 2.56, "given_back_as_sides_relax_J_per_m2": {"film": 0.38, "ceramic": 0.1}, "contact_angle_degrees": 0, "metal_surface_energy_J_per_m2": 1.09, "ceramic_surface_energy_mean_of_both_faces_J_per_m2": 3.19, "first_layer_above_highest_ceramic_atom_angstrom": 1.83, "first_layer_to_nearest_ceramic_atom": {"Ag–Mo": {"least_angstrom": 2.72, "mean_angstrom": 2.75, "film_atoms": 6, "film_atoms_near_the_least": 6, "near_means_within_angstrom": 0.35}, "Ag–Si": {"least_angstrom": 4.32, "mean_angstrom": 4.75, "film_atoms": 6, "film_atoms_near_the_least": 3, "near_means_within_angstrom": 0.35}, "Mg–Mo": {"least_angstrom": 2.76, "mean_angstrom": 2.86, "film_atoms": 6, "film_atoms_near_the_least": 6, "near_means_within_angstrom": 0.35}, "Mg–Si": {"least_angstrom": 4.72, "mean_angstrom": 4.87, "film_atoms": 6, "film_atoms_near_the_least": 5, "near_means_within_angstrom": 0.35}}, "in_the_top_angstrom_of_a_cell_of_the_bare_face": "4 Mo", "area_angstrom2": 100.8, "film_principal_strains": [0.0483, 0.0483], "angle_as_laid_between_film_shortest_in_plane_bond_and_face_shortest_repeat_degrees": 35.3, "k_mesh": [3, 2, 1], "crystals": ["Mo₃Si is indexed in Pm-3n, with a = 4.874 Å, as DFT relaxed it. It started from the Crystallography Open Database's entry 1539541, which PET-MAD relaxed first.", "AgMg is indexed in Pm-3m, with a = 3.288 Å, as DFT relaxed it. It started from the Crystallography Open Database's entry 1509456, which PET-MAD relaxed first."], "structure_relaxed_by_PET_MAD": {"cell_angstrom": [[6.893, -4.874, 0.0], [6.893, 9.748, 0.0], [0.0, 0.0, 29.013]], "elements": ["Mo", "Mo", "Mo", "Mo", "Mo", "Mo", "Mo", "Mo", "Mo", "Mo", "Mo", "Mo", "Mo", "Mo", "Mo", "Mo", "Mo", "Mo", "Si", "Si", "Si", "Si", "Si", "Si", "Mo", "Mo", "Mo", "Mo", "Mo", "Mo", "Mo", "Mo", "Mo", "Mo", "Mo", "Mo", "Mo", "Mo", "Mo", "Mo", "Mo", "Mo", "Si", "Si", "Si", "Si", "Si", "Si", "Mo", "Mo", "Mo", "Mo", "Mo", "Mo", "Mo", "Mo", "Mo", "Mo", "Mo", "Mo", "Mo", "Mo", "Mo", "Mo", "Mo", "Mo", "Si", "Si", "Si", "Si", "Si", "Si", "Mg", "Mg", "Mg", "Mg", "Mg", "Mg", "Ag", "Ag", "Ag", "Ag", "Ag", "Ag", "Mg", "Mg", "Mg", "Mg", "Mg", "Mg", "Ag", "Ag", "Ag", "Ag", "Ag", "Ag", "Mg", "Mg", "Mg", "Mg", "Mg", "Mg", "Ag", "Ag", "Ag", "Ag", "Ag", "Ag", "Mg", "Mg", "Mg", "Mg", "Mg", "Mg", "Ag", "Ag", "Ag", "Ag", "Ag", "Ag"], "positions_angstrom": [[4.032, 2.137, 14.7], [11.058, 2.317, 14.69], [4.24, -2.324, 14.661], [6.164, 5.0, 14.693], [13.19, 5.177, 14.698], [6.092, -0.122, 14.664], [8.56, -1.229, 13.814], [8.616, 3.652, 13.938], [8.671, 8.533, 13.813], [1.722, 1.216, 13.676], [8.57, 1.205, 13.902], [8.663, 6.102, 13.902], [5.962, 2.439, 13.178], [6.006, 7.322, 13.13], [5.985, -2.434, 13.042], [4.333, 4.86, 13.128], [11.27, 4.87, 13.175], [4.354, -0.004, 13.043], [6.899, 4.872, 12.202], [13.777, 4.854, 12.149], [6.89, 0.021, 12.154], [3.457, 2.458, 12.147], [10.334, 2.439, 12.198], [3.451, -2.456, 12.15], [7.741, -2.428, 11.277], [7.75, 2.448, 11.371], [7.761, 7.304, 11.343], [9.469, 0.006, 11.342], [9.481, 4.863, 11.369], [2.597, -0.01, 11.275], [5.177, 3.658, 10.49], [12.058, 3.651, 10.489], [5.17, -1.219, 10.448], [5.178, 1.221, 10.473], [5.171, 6.092, 10.504], [5.163, -3.661, 10.474], [2.585, 2.437, 9.588], [9.478, 2.437, 9.588], [9.478, 7.311, 9.588], [7.755, 0.0, 9.588], [7.755, 4.874, 9.588], [0.862, 0.0, 9.588], [10.339, 0.0, 8.712], [10.339, 4.874, 8.712], [3.446, 0.0, 8.712], [6.894, -2.437, 8.712], [6.894, 2.437, 8.712], [6.894, 7.311, 8.712], [4.4, 2.437, 7.866], [11.294, 2.437, 7.866], [4.4, -2.437, 7.866], [5.939, 4.874, 7.866], [12.832, 4.874, 7.866], [5.939, 0.0, 7.866], [8.616, -1.219, 7.016], [8.616, 3.656, 7.016], [1.723, -1.219, 7.016], [1.724, 1.218, 7.016], [8.616, 1.218, 7.016], [8.616, 6.092, 7.016], [6.116, 2.436, 6.063], [6.116, 7.31, 6.063], [6.116, -2.438, 6.063], [4.223, 4.874, 6.063], [11.116, 4.874, 6.063], [4.223, -0.0, 6.063], [6.809, 4.874, 5.5], [13.702, 4.874, 5.5], [6.809, -0.001, 5.5], [3.53, 2.437, 5.5], [10.423, 2.437, 5.5], [3.53, -2.437, 5.5], [8.605, -3.655, 16.535], [12.055, 1.235, 17.226], [7.783, -0.438, 16.813], [16.34, 2.876, 16.815], [10.739, 4.78, 16.297], [13.376, -2.341, 16.294], [10.355, -0.349, 15.984], [13.772, 2.791, 15.976], [9.213, 2.189, 16.794], [11.327, -4.74, 16.839], [12.78, 7.178, 16.847], [14.9, 0.257, 16.794], [10.844, -2.666, 18.639], [14.372, 2.063, 18.978], [9.743, 0.381, 18.976], [5.161, -1.212, 19.061], [13.258, 5.105, 18.652], [8.606, 3.66, 19.022], [7.927, -2.169, 18.982], [11.312, 3.055, 18.979], [6.871, 1.308, 18.89], [16.168, 4.61, 18.979], [10.346, 6.011, 18.893], [12.785, -0.619, 18.957], [8.614, -3.649, 21.188], [12.06, 1.225, 21.188], [7.465, -0.4, 21.188], [16.656, 2.85, 21.188], [10.911, 4.474, 21.188], [13.209, -2.025, 21.188], [10.337, -1.212, 21.188], [13.784, 3.662, 21.188], [9.188, 2.037, 21.188], [11.486, -4.462, 21.188], [12.635, 6.911, 21.188], [14.932, 0.413, 21.188], [10.911, -2.837, 23.513], [14.358, 2.037, 23.513], [9.763, 0.413, 23.513], [5.167, -1.212, 23.513], [13.209, 5.287, 23.513], [8.614, 3.662, 23.513], [8.039, -2.024, 23.513], [11.486, 2.85, 23.513], [6.89, 1.225, 23.513], [16.081, 4.474, 23.513], [10.337, 6.099, 23.513], [12.635, -0.4, 23.513]]}, "structure_relaxed_by_DFT": {"cell_angstrom": [[6.893, -4.874, 0.0], [6.893, 9.748, 0.0], [0.0, 0.0, 29.013]], "elements": ["Mo", "Mo", "Mo", "Mo", "Mo", "Mo", "Mo", "Mo", "Mo", "Mo", "Mo", "Mo", "Mo", "Mo", "Mo", "Mo", "Mo", "Mo", "Si", "Si", "Si", "Si", "Si", "Si", "Mo", "Mo", "Mo", "Mo", "Mo", "Mo", "Mo", "Mo", "Mo", "Mo", "Mo", "Mo", "Mo", "Mo", "Mo", "Mo", "Mo", "Mo", "Si", "Si", "Si", "Si", "Si", "Si", "Mo", "Mo", "Mo", "Mo", "Mo", "Mo", "Mo", "Mo", "Mo", "Mo", "Mo", "Mo", "Mo", "Mo", "Mo", "Mo", "Mo", "Mo", "Si", "Si", "Si", "Si", "Si", "Si", "Mg", "Mg", "Mg", "Mg", "Mg", "Mg", "Ag", "Ag", "Ag", "Ag", "Ag", "Ag", "Mg", "Mg", "Mg", "Mg", "Mg", "Mg", "Ag", "Ag", "Ag", "Ag", "Ag", "Ag", "Mg", "Mg", "Mg", "Mg", "Mg", "Mg", "Ag", "Ag", "Ag", "Ag", "Ag", "Ag", "Mg", "Mg", "Mg", "Mg", "Mg", "Mg", "Ag", "Ag", "Ag", "Ag", "Ag", "Ag"], "positions_angstrom": [[4.021, 2.137, 14.7], [11.062, 2.334, 14.657], [4.264, -2.343, 14.635], [6.171, 4.976, 14.658], [13.216, 5.179, 14.701], [6.074, -0.087, 14.635], [8.56, -1.239, 13.777], [8.614, 3.657, 13.898], [8.671, 8.551, 13.776], [1.723, 1.218, 13.63], [8.574, 1.202, 13.845], [8.658, 6.11, 13.844], [5.973, 2.432, 13.183], [6.011, 7.32, 13.12], [5.989, -2.433, 13.029], [4.328, 4.868, 13.121], [11.259, 4.881, 13.184], [4.35, -0.002, 13.03], [6.913, 4.874, 12.176], [13.757, 4.852, 12.127], [6.898, 0.026, 12.13], [3.474, 2.461, 12.128], [10.318, 2.439, 12.176], [3.44, -2.462, 12.13], [7.733, -2.429, 11.254], [7.727, 2.459, 11.344], [7.738, 7.312, 11.314], [9.494, -0.0, 11.315], [9.505, 4.853, 11.344], [2.605, -0.007, 11.254], [5.177, 3.663, 10.472], [12.055, 3.649, 10.472], [5.17, -1.218, 10.44], [5.178, 1.224, 10.452], [5.169, 6.093, 10.483], [5.16, -3.661, 10.453], [2.585, 2.437, 9.588], [9.478, 2.437, 9.588], [9.478, 7.311, 9.588], [7.755, 0.0, 9.588], [7.755, 4.874, 9.588], [0.862, 0.0, 9.588], [10.339, 0.0, 8.712], [10.339, 4.874, 8.712], [3.446, 0.0, 8.712], [6.894, -2.437, 8.712], [6.894, 2.437, 8.712], [6.894, 7.311, 8.712], [4.4, 2.437, 7.866], [11.294, 2.437, 7.866], [4.4, -2.437, 7.866], [5.939, 4.874, 7.866], [12.832, 4.874, 7.866], [5.939, 0.0, 7.866], [8.616, -1.219, 7.016], [8.616, 3.656, 7.016], [1.723, -1.219, 7.016], [1.724, 1.218, 7.016], [8.616, 1.218, 7.016], [8.616, 6.092, 7.016], [6.116, 2.436, 6.063], [6.116, 7.31, 6.063], [6.116, -2.438, 6.063], [4.223, 4.874, 6.063], [11.116, 4.874, 6.063], [4.223, 0.0, 6.063], [6.809, 4.874, 5.5], [13.702, 4.874, 5.5], [6.809, -0.001, 5.5], [3.53, 2.437, 5.5], [10.423, 2.437, 5.5], [3.53, -2.437, 5.5], [8.618, -3.645, 16.509], [12.062, 1.218, 17.135], [7.787, -0.402, 16.777], [16.332, 2.849, 16.775], [10.75, 4.793, 16.243], [13.376, -2.351, 16.246], [10.328, -0.32, 15.903], [13.792, 2.758, 15.902], [9.199, 2.23, 16.701], [11.285, -4.756, 16.76], [12.833, 7.196, 16.762], [14.927, 0.216, 16.704], [10.865, -2.685, 18.594], [14.359, 2.052, 18.903], [9.764, 0.392, 18.903], [5.169, -1.213, 18.976], [13.264, 5.131, 18.593], [8.619, 3.66, 18.952], [7.94, -2.157, 18.925], [11.349, 3.069, 18.871], [6.88, 1.312, 18.851], [16.183, 4.602, 18.923], [10.358, 6.01, 18.847], [12.783, -0.626, 18.87], [8.612, -3.653, 21.084], [12.058, 1.221, 21.084], [7.463, -0.403, 21.084], [16.654, 2.846, 21.084], [10.91, 4.471, 21.084], [13.207, -2.028, 21.084], [10.335, -1.216, 21.084], [13.782, 3.658, 21.084], [9.186, 2.034, 21.084], [11.484, -4.465, 21.084], [12.633, 6.908, 21.084], [14.93, 0.409, 21.084], [10.91, -2.84, 23.409], [14.356, 2.034, 23.409], [9.761, 0.409, 23.409], [5.165, -1.216, 23.409], [13.207, 5.283, 23.409], [8.612, 3.658, 23.409], [8.037, -2.028, 23.409], [11.484, 2.846, 23.409], [6.889, 1.221, 23.409], [16.079, 4.471, 23.409], [10.335, 6.096, 23.409], [12.633, -0.403, 23.409]]}, "work_of_adhesion_is_capped": "The calculated work to part is larger than the metal's own work of cohesion, so the work of adhesion is the latter. The work to part is the interface's, and a margin of under about 0.1 J/m² doesn't settle which would break first.", "run_times": ["search of a film's placings with PET-MAD (120 atoms): 160 s on 16 vCPUs (AMD EPYC).", "r²SCAN+rVV10 relaxation of a slab, 5 runs (48 to 120 atoms): 49 to 333 s each on 16 vCPUs (AMD EPYC, Intel Xeon)."]}